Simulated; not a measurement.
{"series": "Core levels after adsorption of the compounds MMe3 on bare monoclinic ZrO₂(-111)", "what_changes": "the central atom M", "about": "These values are gathered from the members' own records, and the series may have further members that aren't given here. A pair of members is compared in the methods that have both. The methods disagree on it if two put it in opposite orders, each by more than any stated margin, and it's otherwise too close to tell if one is within that margin. Signs are counted likewise. A percentage is null where the mean size is within the margin. Agreement between methods doesn't show that they're right.", "quantities": [{"quantity": "shift of the named atom's line from the free molecule's, in eV", "methods_and_checks": ["Plane-wave PAW DFT in VASP 6.6.1, as the difference of total energies with and without a core hole, corrected on a surface for the hole's periodic images. Each functional takes the same structure, which r²SCAN+rVV10 in our DFT code relaxed, mostly from a learned potential's proposal. Each element's binding energies are tied to one measured line, so the functionals' agreement on their size shows little, and it's their changes between members that test them. The runs have a frozen core, and on our test molecules r²SCAN's 2p shifts of Al, Si, P and S were on average 6 to 7% larger than all-electron PySCF's, by up to 0.6 eV, and some metals' were off by as large a share or more. A small shift whose initial- and final-state parts nearly cancel can be off by a larger one. A member with unlike atoms of an element gives the sort that its note names. Unless the quantity names an element, that atom can be of another element from one member to the next, as the one that binds comes first. Outside metals each face has its own zero, its vacuum level, so a change of binding energy between faces includes that of their potentials, and spectra wouldn't show it as it stands. Members can differ in their site and coverage, and their own records have the known errors."], "members": [{"member": "GaMe3", "note": "2p3/2 of Ga in GaMe3, bonded to 3 C, and to O of the surface; counted from free GaMe3's Ga bonded to 3 C; its sort is unchecked against measurements", "r²SCAN": -1.61, "HSE06": -1.59, "PBEsol": -1.64}, {"member": "InMe3", "note": "3d5/2 of In in InMe3, bonded to 3 C, and to O of the surface; counted from free InMe3's In bonded to 3 C; its sort is unchecked against measurements", "r²SCAN": -1.69, "HSE06": -1.69, "PBEsol": -1.7}], "agreement": {"margin": 0.1, "all methods": {"on_each_member's_sign": {"agree": 2, "disagree": 0}, "on_each_pair's_order": {"agree": 0, "disagree": 0, "too_close_to_tell": 1}}, "HSE06 against r²SCAN": {"on_each_member's_sign": {"agree": 2, "disagree": 0}, "on_each_pair's_order": {"agree": 0, "disagree": 0, "too_close_to_tell": 1}, "mean_difference": 0.01, "mean_absolute_difference_as_percent_of_the_mean_size": 0.6, "mean_absolute_difference_in_changes_between_members_as_percent_of_their_mean_size": null}, "PBEsol against r²SCAN": {"on_each_member's_sign": {"agree": 2, "disagree": 0}, "on_each_pair's_order": {"agree": 0, "disagree": 0, "too_close_to_tell": 1}, "mean_difference": -0.02, "mean_absolute_difference_as_percent_of_the_mean_size": 1.2, "mean_absolute_difference_in_changes_between_members_as_percent_of_their_mean_size": null}}}, {"quantity": "C 1s binding energy from the clean face's vacuum level, in eV", "methods_and_checks": ["Plane-wave PAW DFT in VASP 6.6.1, as the difference of total energies with and without a core hole, corrected on a surface for the hole's periodic images. Each functional takes the same structure, which r²SCAN+rVV10 in our DFT code relaxed, mostly from a learned potential's proposal. Each element's binding energies are tied to one measured line, so the functionals' agreement on their size shows little, and it's their changes between members that test them. The runs have a frozen core, and on our test molecules r²SCAN's 2p shifts of Al, Si, P and S were on average 6 to 7% larger than all-electron PySCF's, by up to 0.6 eV, and some metals' were off by as large a share or more. A small shift whose initial- and final-state parts nearly cancel can be off by a larger one. A member with unlike atoms of an element gives the sort that its note names. Unless the quantity names an element, that atom can be of another element from one member to the next, as the one that binds comes first. Outside metals each face has its own zero, its vacuum level, so a change of binding energy between faces includes that of their potentials, and spectra wouldn't show it as it stands. Members can differ in their site and coverage, and their own records have the known errors."], "members": [{"member": "GaMe3", "note": "1s of C in GaMe3, bonded to 3 H and Ga, and to Zr of the surface; its sort is unchecked against measurements", "r²SCAN": 288.54, "HSE06": 288.58, "PBEsol": 288.61}, {"member": "InMe3", "note": "1s of C in InMe3, bonded to 3 H and In, and to Zr of the surface; its sort is unchecked against measurements", "r²SCAN": 288.38, "HSE06": 288.44, "PBEsol": 288.49}], "agreement": {"margin": 0.1, "all methods": {"on_each_member's_sign": {"agree": 2, "disagree": 0}, "on_each_pair's_order": {"agree": 1, "disagree": 0}}, "HSE06 against r²SCAN": {"on_each_member's_sign": {"agree": 2, "disagree": 0}, "on_each_pair's_order": {"agree": 1, "disagree": 0}, "mean_difference": 0.05, "mean_absolute_difference_as_percent_of_the_mean_size": 0.0, "mean_absolute_difference_in_changes_between_members_as_percent_of_their_mean_size": 12.5}, "PBEsol against r²SCAN": {"on_each_member's_sign": {"agree": 2, "disagree": 0}, "on_each_pair's_order": {"agree": 1, "disagree": 0}, "mean_difference": 0.09, "mean_absolute_difference_as_percent_of_the_mean_size": 0.0, "mean_absolute_difference_in_changes_between_members_as_percent_of_their_mean_size": 25.0}}}, {"quantity": "shift from the substrate's own line, of a surface atom that the species has changed, in eV", "methods_and_checks": ["Plane-wave PAW DFT in VASP 6.6.1, as the difference of total energies with and without a core hole, corrected on a surface for the hole's periodic images. Each functional takes the same structure, which r²SCAN+rVV10 in our DFT code relaxed, mostly from a learned potential's proposal. Each element's binding energies are tied to one measured line, so the functionals' agreement on their size shows little, and it's their changes between members that test them. The runs have a frozen core, and on our test molecules r²SCAN's 2p shifts of Al, Si, P and S were on average 6 to 7% larger than all-electron PySCF's, by up to 0.6 eV, and some metals' were off by as large a share or more. A small shift whose initial- and final-state parts nearly cancel can be off by a larger one. A member with unlike atoms of an element gives the sort that its note names. Unless the quantity names an element, that atom can be of another element from one member to the next, as the one that binds comes first. Outside metals each face has its own zero, its vacuum level, so a change of binding energy between faces includes that of their potentials, and spectra wouldn't show it as it stands. Members can differ in their site and coverage, and their own records have the known errors."], "members": [{"member": "GaMe3", "note": "3d5/2 of surface Zr bonded to 6 O, and to C of the species; its sort is unchecked against measurements", "r²SCAN": 0.18, "HSE06": 0.22, "PBEsol": 0.16}, {"member": "InMe3", "note": "3d5/2 of surface Zr bonded to 6 O, and to C of the species; its sort is unchecked against measurements", "r²SCAN": 0.05, "HSE06": 0.07, "PBEsol": 0.02}], "agreement": {"margin": 0.1, "all methods": {"on_each_member's_sign": {"agree": 1, "disagree": 0, "too_close_to_tell": 1}, "on_each_pair's_order": {"agree": 1, "disagree": 0}}, "HSE06 against r²SCAN": {"on_each_member's_sign": {"agree": 1, "disagree": 0, "too_close_to_tell": 1}, "on_each_pair's_order": {"agree": 1, "disagree": 0}, "mean_difference": 0.03, "mean_absolute_difference_as_percent_of_the_mean_size": 26.1, "mean_absolute_difference_in_changes_between_members_as_percent_of_their_mean_size": 15.4}, "PBEsol against r²SCAN": {"on_each_member's_sign": {"agree": 1, "disagree": 0, "too_close_to_tell": 1}, "on_each_pair's_order": {"agree": 1, "disagree": 0}, "mean_difference": -0.025, "mean_absolute_difference_as_percent_of_the_mean_size": 21.7, "mean_absolute_difference_in_changes_between_members_as_percent_of_their_mean_size": 7.7}}}]}